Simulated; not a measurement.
{"formula": "RbMnHP3O10", "space_group": "C2/c", "property": "effective masses", "method": {"name": "r²SCAN+U without spin–orbit coupling or phonons, as the bare bands' conductivity masses, averaged over each edge's carriers at 300 K", "program": "The DFT code and BoltzTraP2 26.3.1"}, "notes": ["A carrier's mass is the harmonic mean over directions.", "The distance to the next band is the least at one k-point, among the states within 0.1 eV of the edge.", "A density-of-states mass is that of one band with both spins which would hold as many carriers.", "The moments are held in their order, which a real crystal may have lost at 300 K. Another order, even of nearly the same energy, can halve or double a heavy mass.", "Values are capped at 50 mₑ. A heavier mass is only rough, and the interpolation's noise can make it far too light.", "These masses can depend strongly on the U, and with the same U two codes differed by a quarter in one of our tests. Real carriers in such a crystal may hop as small polarons, which are left out.", "Coordinates of k are in the reciprocal axes of the conventional cell.", "The remaining notes are on the crystal's structure and ground state.", "In our tests on oxides, the gap in r²SCAN with a U missed measured ones by 0.5 eV on average, and was about as often too wide as too narrow.", "r²SCAN+U can choose the wrong magnetic order, or give one to a crystal that really has none."], "caution": "Some of these results are doubtful; see the notes after them.", "values": {"electron_mass_mₑ": 0.89, "electron_masses_by_direction_mₑ": {"along c": 0.57, "along b": 0.62, "normal to the bc plane": "over 50"}, "electron_density_of_states_mass_mₑ": 1.4, "effective_density_of_conduction_states_at_300_K_per_cm3": 4.3e+19, "conduction_bottom_at": "zone-boundary point k = (1, 0, 0)", "distance_to_the_next_conduction_band_of_its_spin_eV": 1.04, "distance_to_the_conduction_bottom_of_the_other_spin_eV": 2.61, "hole_mass_mₑ": 4.2, "hole_masses_by_direction_mₑ": {"at 6° from c": 2.8, "along b": 3.2, "at 6° from the normal to the bc plane": 26}, "hole_density_of_states_mass_mₑ": 3.3, "effective_density_of_valence_states_at_300_K_per_cm3": 1.5e+20, "valence_top_at": "Γ", "distance_to_the_next_valence_band_of_its_spin_eV": 0.11, "distance_to_the_valence_top_of_the_other_spin_eV": 0.96}, "structure": {"cell": {"a": 12.243, "b": 8.357, "c": 9.127, "beta": 109.05}, "sites": [["Rb", "4e", 0, 0.0572, 0.25], ["Mn", "4c", 0.25, 0.25, 0], ["H", "4d", 0.25, 0.25, 0.5], ["P", "4e", 0, 0.6292, 0.25], ["P", "8f", 0.2067, 0.4368, 0.2942], ["O", "8f", 0.066, 0.2801, 0.892], ["O", "8f", 0.0839, 0.488, 0.6984], ["O", "8f", 0.179, 0.2995, 0.3855], ["O", "8f", 0.2168, 0.0662, 0.1047], ["O", "8f", 0.2383, 0.1122, 0.8247]], "relaxed_in": "r²SCAN+U (U = 1.7 eV on Mn)", "starting_structure": "a calculated one from the Materials Project"}, "ground_state": {"method": "r²SCAN+U", "program": "dft", "energy_above_hull_meV_per_atom": 0, "magnetic_order": "ferromagnetic", "kind_of_order_is_decided_in_this_method": false}, "notes_on_the_results": {"notes": ["Electrons, whose edge lies at the zone-boundary point k = (1, 0, 0): 0.57 mₑ along c, 0.62 along b and 350 normal to the bc plane, with a harmonic mean of 0.89. Their density-of-states mass, that of one band with both spins which would hold as many carriers as all their valleys do, is 1.43 mₑ. At the edge's own wavevector, the next band of its spin lies 1.23 eV higher. Among the states within 0.1 eV of the edge, that vertical distance falls to about 1.04 eV. The other spin's edge lies about 2.61 eV higher.", "The gap of these bands, 1.00 eV, is well under HSE06's, 2.62, but HSE06 can overstate the gaps of such compounds, so either may be the nearer.", "The remaining notes are on the crystal's structure and ground state.", "The magnetic order is undecided, since the lowest states are too close to rank with confidence."], "on_the_method": {"known_error": "We have no test on magnets or on bands as narrow as its holes', whose masses depend strongly on the functional and the U, and whose real carriers often hop as small polarons."}}, "run_times": {"this_property": ["r²SCAN+U single point with band energies, 5 runs (32 atoms, 96 k-points, spin-polarised): from 42 s (bands at 46 k-points) to 2.1 min (bands at 320 k-points) on 16 vCPUs (AMD EPYC), summing to 8.7 min.", "BoltzTraP2, band interpolation and Boltzmann transport (32 atoms, 3 bands, 551 irreducible k-points): 4 s on 4 vCPUs (AMD EPYC).", "Together these used 2.3 vCPU-hours."]}}